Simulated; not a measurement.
{"formula": "CrRuSb6", "space_group": "C2/m", "property": "Bader charges", "method": {"name": "r²SCAN+rVV10, with Bader's analysis of the density", "program": "our DFT code", "known_error": "In our tests on over 100 crystals, our DFT code's and VASP's mean charges of an element differed by 0.01 e in the median, and by about 0.3 e at most, in perchlorates, where our DFT code's match a calculation with all the electrons."}, "notes": ["Sites are numbered by element in the order of the structure's list, and are given only where an element's atoms differ by 0.05 e or more.", "A Bader charge is not an oxidation state: in a salt it's usually smaller, and in an alloy it also counts how the atoms share the space.", "Our own script averages the atoms' charges, and gives any maximum of the density on a bond between two like atoms of a non-metal or metalloid to those atoms.", "Electrons between the atoms, as in an electride, count as an atom's unless the density has a maximum there.", "The values leave out spin–orbit coupling.", "The remaining notes are on the crystal's structure and ground state.", "r²SCAN puts the magnetic metals Cr, Fe and Co too low in energy beside many of their compounds, so one that has been made can seem unstable, most of all where that element is among its competing phases.", "r²SCAN+rVV10 can give a metal moments that are too large, or that the real one lacks, and can choose the wrong order."], "values": {"mean_charges_e": {"Cr": 0.72, "Ru": -0.48, "Sb": -0.04}, "charges_of_unlike_sites_e": {"Sb1": 0.24, "Sb2": -0.33, "Sb3": -0.04, "Sb4": -0.03}, "mean_basin_volumes_Å3": {"Cr": 13.8, "Ru": 19.7, "Sb": 28.7}}, "structure": {"cell": {"a": 13.214, "b": 9.335, "c": 9.416, "beta": 134.37}, "sites": [["Cr", "4e", 0.25, 0.25, 0], ["Ru", "4f", 0.25, 0.25, 0.5], ["Sb", "4i", 0.1525, 0, 0.4868], ["Sb", "4i", 0.1519, 0, 0.7978], ["Sb", "8j", 0.0084, 0.3435, 0.1619], ["Sb", "8j", 0.1548, 0.3453, 0.6489]], "relaxed_in": "r²SCAN+rVV10", "starting_structure": "a calculated one from the Alexandria database"}, "ground_state": {"method": "r²SCAN+rVV10", "program": "our DFT code", "energy_above_hull_meV_per_atom": 55, "magnetic_order": "ferromagnetic"}, "run_times": {"this_property": ["Our DFT code, r²SCAN+rVV10 single point with Bader charges (16 atoms, 256 k-points, spin-polarised): 2.0 min on 16 vCPUs (AMD EPYC)."]}}